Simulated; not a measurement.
{"material": "amorphous SiO₂/largely crystalline HfO₂ with an oxide layer of 75% Zr and 25% Ge", "family": "dipole layers between amorphous silica and largely crystalline hafnia", "design": {"dopant": "Zr", "codopant": "Ge", "share": 25}, "added_cations_1e14_per_cm2": {"Ge": 1.81, "Zr": 5.44}, "method": "Learned potentials made this structure. NEP89 quenched the two films, and PET-MAD relaxed them, and then, with every mass set to 25 u, melted the middle of the stack at 5000 K, held it at 3200 K for 4.5 ps, cooled it to 1400 K in 9 ps and then to 100 K, and relaxed it. r²SCAN at 500 eV (PAW, Γ point, dipole correction) then relaxed it for up to 12 steps, towards 0.12 eV/Å. Atoms tagged 0 stayed where the potentials put them, and those tagged 2 moved as one body. The undoped stacks' and crystalline oxides' values were calculated beforehand in the DFT code, with the same PAW files. A threshold shift is the vacuum step of a blank, which is the same stack with a layer of HfO₂, less this stack's.", "check_against_measurements": "This method missed its check: for six elements, differences between mean shifts were 0.32 V off, where 0.25 was allowed and predicting no change gives 0.44. That supports a large change's direction, and not its size. The other quantities are unchecked. No measured shift was compared for Ge. No measured shift was compared for Zr.", "limits": "There is no silicon channel, gate metal or fixed charge, and the layer was put at the interface by hand. The potentials have no explicit long-range electrostatics. PET-MAD's energies favour large dipoles more than r²SCAN's do, so it probably exaggerates differences between layers. The slab's free faces can set its gap. The melt's height is fixed by an assumed volume for each oxide, which the added thickness mostly repeats.", "note": "This is one small glass. Its step scatters from glass to glass by 0.6 to 1.2 V, depending on the layer, so only the mean of many is a prediction. A state's shares are as the DFT code divides it among the atoms, and another division would give other shares.", "zero_of_the_shifts": "The blank only adds HfO₂ to HfO₂, which should shift nothing, yet its vacuum step lies 0.26 ± 0.05 V from that of the stack with no layer, for an unknown cause. So the zero of these shifts is unsure by about that much, and those from the blank were mostly more negative than the measured ones. This layer's mean shift is negative from the blank and positive from the stack with no layer, so the calculation doesn't show which way it moves a threshold.", "threshold_shift_of_all_cells_V": {"mean": -0.097, "standard_error": 0.07, "cells": 127, "mean_from_the_stack_with_no_layer": 0.168}, "r2SCAN": {"vacuum_step_hafnia_less_silica_eV": -1.488, "slab_gap_eV": 3.851, "highest_filled_state_shares": {"O": 0.94, "Si": 0.0, "Hf": 0.05, "Zr": 0.0, "Ge": 0.0}, "lowest_empty_state_shares": {"O": 0.34, "Si": 0.0, "Hf": 0.15, "Zr": 0.52, "Ge": 0.0}, "threshold_shift_V": -0.511, "largest_force_left_eV_per_angstrom": 0.348, "dopants": {"Ge": {"effective_coordination_number": 3.94, "oxygen_bond_angstrom": 1.765, "share_of_its_oxygens_on_Si": 0.38, "share_of_its_oxygens_on_Hf": 0.25}, "Zr": {"effective_coordination_number": 4.79, "oxygen_bond_angstrom": 2.06, "share_of_its_oxygens_on_Si": 0.25, "share_of_its_oxygens_on_Hf": 0.62}}, "Si_O_Si_bridges": 40, "oxygens_on_one_Si": 16, "O_O_bonds": 0}, "HSE06_on_that_structure": {"vacuum_step_hafnia_less_silica_eV": -1.573, "slab_gap_eV": 4.937}, "structure_from_the_learned_potentials": {"cell_angstrom": [10.5, 10.5, 29.0], "elements": "O O O O Si O O Si O O O Si O O Si O O Si O O O O O O O O O O Si O Si O Si O O Si O Si O O O O Si O Si O O Si O O Si Si Si O O Si O O O O O Si Si O Si Si O Si Si Si O O O O O O O O O O O Hf Hf O Hf Hf O O O O O O O O O O O O O Hf O Hf O Hf O O O Hf O O O O Hf O O O O O Hf O Hf O Hf Hf Hf Hf Hf Hf Hf Hf O O O Hf Hf O O Hf O O O Hf O Hf O O O Zr O Ge O Zr O Zr Zr O Zr O Ge O O O O O O Zr O O", "tags": "101111010100111100110011010010011000100010010101010101110000000101001001112111112221212111222121222222121211122211112212112111112122122222221112111111111111111111111111", "positions_angstrom": [[0.906, 1.996, 9.646], [8.316, 8.392, 5.303], [5.231, 4.322, 11.559], [2.516, 10.202, 12.614], [2.799, 9.351, 14.08], [10.38, 2.241, 12.045], [6.318, 6.711, 5.124], [5.89, 4.678, 19.265], [1.421, 1.264, 5.378], [6.486, 0.72, 10.086], [6.534, 1.057, 5.803], [5.37, 5.598, 5.816], [4.446, 9.645, 10.201], [4.213, 4.846, 9.234], [8.436, 8.732, 12.841], [5.159, 1.696, 15.723], [9.181, 1.003, 5.444], [1.27, 0.757, 8.675], [7.786, 10.012, 12.07], [8.997, 1.037, 10.2], [0.269, 9.429, 5.579], [5.67, 9.144, 5.611], [9.242, 7.608, 12.015], [3.494, 7.491, 8.927], [2.613, 5.385, 7.419], [7.417, 5.731, 11.767], [7.86, 4.992, 7.98], [8.038, 2.604, 7.161], [5.786, 5.85, 11.853], [3.978, 0.631, 5.579], [2.709, 4.539, 6.035], [9.253, 6.155, 9.922], [3.974, 8.087, 10.355], [3.137, 3.019, 6.332], [5.168, 0.045, 7.876], [8.206, 8.943, 8.203], [1.677, 10.042, 9.678], [0.126, 0.5, 5.962], [1.202, 4.577, 5.442], [2.591, 0.856, 7.748], [2.171, 0.648, 16.886], [9.595, 8.329, 7.624], [6.825, 8.054, 5.885], [5.1, 7.064, 10.946], [2.78, 1.459, 6.247], [4.268, 1.939, 9.822], [8.992, 4.563, 5.641], [9.017, 6.085, 11.534], [10.44, 6.802, 5.65], [1.764, 2.072, 13.915], [10.389, 5.257, 6.123], [1.727, 9.537, 11.235], [3.793, 6.082, 8.26], [0.259, 9.872, 11.767], [9.389, 3.615, 9.784], [7.836, 10.486, 10.54], [3.939, 5.173, 5.147], [8.042, 10.459, 7.638], [7.034, 8.044, 7.514], [0.086, 0.824, 7.574], [4.993, 6.322, 7.216], [9.786, 8.22, 6.009], [7.77, 4.099, 6.631], [8.075, 9.065, 9.777], [9.235, 4.966, 8.85], [5.022, 0.496, 9.453], [6.305, 4.276, 5.972], [5.329, 0.082, 6.253], [10.004, 2.26, 10.424], [7.97, 1.132, 6.526], [10.423, 5.112, 7.758], [2.56, 8.14, 11.182], [4.875, 5.434, 18.248], [1.531, 0.362, 19.748], [5.696, 7.109, 23.822], [10.02, 7.135, 20.118], [5.017, 3.678, 20.266], [6.475, 3.314, 18.424], [2.16, 8.508, 18.8], [4.593, 9.111, 17.938], [8.458, 1.858, 22.059], [1.738, 8.854, 23.448], [4.324, 0.106, 22.349], [2.78, 6.296, 16.494], [9.572, 3.608, 22.349], [8.306, 6.513, 17.973], [5.736, 5.352, 21.866], [1.214, 3.366, 18.715], [2.114, 5.721, 18.97], [7.006, 0.146, 20.115], [8.137, 7.104, 23.874], [2.886, 0.105, 23.872], [3.209, 5.356, 22.06], [4.041, 1.73, 18.462], [0.445, 7.107, 23.82], [6.366, 0.654, 17.867], [5.696, 3.605, 23.824], [0.488, 8.854, 21.863], [2.886, 3.605, 23.876], [1.738, 5.355, 23.448], [8.137, 0.105, 23.872], [6.99, 8.854, 23.449], [3.953, 10.169, 14.903], [1.738, 1.853, 23.448], [0.168, 3.545, 16.034], [0.486, 5.356, 21.862], [9.971, 9.238, 17.905], [0.456, 8.961, 19.693], [7.428, 8.407, 18.676], [3.209, 1.857, 22.06], [8.46, 8.855, 22.059], [8.458, 5.356, 22.058], [8.189, 10.376, 18.494], [3.144, 7.815, 13.951], [4.525, 7.37, 20.123], [9.943, 0.944, 15.266], [8.137, 3.607, 23.876], [5.736, 1.847, 21.866], [3.545, 6.954, 18.348], [0.486, 1.846, 21.864], [0.188, 1.913, 19.629], [4.446, 10.477, 20.231], [6.989, 1.854, 23.45], [5.787, 8.928, 19.796], [3.66, 6.042, 14.666], [0.353, 5.233, 19.76], [3.068, 0.022, 18.541], [0.425, 0.522, 13.432], [4.323, 3.607, 22.352], [5.614, 1.728, 19.618], [2.886, 7.105, 23.874], [5.737, 8.853, 21.866], [9.601, 0.074, 20.135], [9.574, 0.106, 22.347], [6.989, 5.355, 23.45], [3.209, 8.855, 22.059], [0.446, 3.607, 23.818], [4.324, 7.107, 22.349], [5.696, 0.106, 23.822], [0.445, 0.106, 23.82], [9.727, 3.591, 20.281], [9.583, 9.24, 15.869], [2.507, 3.712, 11.268], [9.574, 7.106, 22.347], [9.455, 9.459, 13.87], [7.808, 9.992, 16.314], [10.101, 5.09, 12.247], [6.784, 6.649, 15.074], [5.289, 4.946, 15.364], [4.054, 3.612, 10.445], [1.328, 9.655, 14.742], [1.189, 3.857, 12.699], [7.332, 7.994, 13.705], [1.599, 4.531, 17.054], [6.097, 3.449, 16.411], [7.356, 5.399, 16.67], [5.699, 10.03, 16.283], [7.858, 2.786, 15.807], [9.462, 2.308, 16.262], [2.236, 4.945, 13.966], [9.414, 1.62, 17.955], [5.379, 6.234, 13.372], [5.643, 7.949, 15.892], [10.065, 5.551, 17.957], [7.206, 5.613, 19.431], [3.067, 1.691, 15.532], [3.086, 3.497, 16.338], [8.72, 7.464, 16.069]]}, "structure_after_r2SCAN": {"cell_angstrom": [10.5, 10.5, 29.0], "elements": "O O O O Si O O Si O O O Si O O Si O O Si O O O O O O O O O O Si O Si O Si O O Si O Si O O O O Si O Si O O Si O O Si Si Si O O Si O O O O O Si Si O Si Si O Si Si Si O O O O O O O O O O O Hf Hf O Hf Hf O O O O O O O O O O O O O Hf O Hf O Hf O O O Hf O O O O Hf O O O O O Hf O Hf O Hf Hf Hf Hf Hf Hf Hf Hf O O O Hf Hf O O Hf O O O Hf O Hf O O O Zr O Ge O Zr O Zr Zr O Zr O Ge O O O O O O Zr O O", "tags": "101111010100111100110011010010011000100010010101010101110000000101001001112111112221212111222121222222121211122211112212112111112122122222221112111111111111111111111111", "positions_angstrom": [[0.922, 2.02, 9.631], [8.316, 8.392, 5.303], [5.16, 4.474, 11.661], [2.888, 10.418, 12.354], [2.896, 9.892, 13.91], [10.255, 2.413, 11.973], [6.318, 6.711, 5.124], [5.378, 5.266, 19.384], [1.421, 1.264, 5.378], [6.479, 0.669, 10.146], [6.534, 1.057, 5.803], [5.37, 5.598, 5.816], [4.366, 9.685, 10.129], [4.257, 4.866, 9.233], [8.51, 8.86, 12.954], [4.73, 2.26, 15.922], [9.181, 1.003, 5.444], [1.27, 0.757, 8.675], [7.997, 10.173, 12.117], [9.024, 1.042, 10.112], [0.269, 9.429, 5.579], [5.67, 9.144, 5.611], [9.246, 7.745, 12.056], [3.429, 7.476, 8.934], [2.613, 5.385, 7.419], [7.306, 5.962, 11.816], [7.86, 4.992, 7.98], [8.038, 2.604, 7.161], [5.673, 6.026, 11.946], [3.978, 0.631, 5.579], [2.709, 4.539, 6.035], [9.167, 6.183, 9.917], [3.872, 8.146, 10.343], [3.137, 3.019, 6.332], [5.168, 0.045, 7.876], [8.206, 8.943, 8.203], [1.592, 10.052, 9.692], [0.126, 0.5, 5.962], [1.202, 4.577, 5.442], [2.591, 0.856, 7.748], [1.904, 1.014, 16.913], [9.595, 8.329, 7.624], [6.825, 8.054, 5.885], [5.011, 7.168, 10.963], [2.78, 1.459, 6.247], [4.338, 2.008, 9.837], [8.992, 4.563, 5.641], [8.902, 6.239, 11.529], [10.44, 6.802, 5.65], [1.388, 2.552, 13.918], [10.389, 5.257, 6.123], [1.806, 9.713, 11.28], [3.793, 6.082, 8.26], [0.422, 10.143, 11.969], [9.385, 3.626, 9.738], [7.879, 10.504, 10.539], [3.939, 5.173, 5.147], [8.042, 10.459, 7.638], [7.034, 8.044, 7.514], [0.086, 0.824, 7.574], [4.993, 6.322, 7.216], [9.786, 8.22, 6.009], [7.77, 4.099, 6.631], [8.089, 9.073, 9.788], [9.235, 4.966, 8.85], [5.024, 0.526, 9.453], [6.305, 4.276, 5.972], [5.329, 0.082, 6.253], [10.0, 2.284, 10.363], [7.97, 1.132, 6.526], [10.423, 5.112, 7.758], [2.476, 8.221, 11.197], [4.384, 6.04, 18.371], [1.026, 0.955, 19.829], [5.168, 7.727, 23.952], [9.516, 7.726, 20.224], [4.506, 4.282, 20.384], [5.994, 3.904, 18.56], [1.674, 9.069, 18.952], [4.153, 9.67, 18.051], [7.93, 2.476, 22.19], [1.21, 9.472, 23.579], [3.797, 0.724, 22.479], [2.35, 6.737, 16.534], [9.044, 4.226, 22.479], [7.838, 7.061, 18.168], [5.209, 5.97, 21.996], [0.766, 3.906, 18.877], [1.65, 6.266, 19.056], [6.506, 0.725, 20.267], [7.61, 7.722, 24.005], [2.358, 0.723, 24.003], [2.681, 5.974, 22.191], [3.512, 2.33, 18.668], [-0.083, 7.725, 23.951], [5.926, 1.277, 18.013], [5.168, 4.223, 23.954], [-0.04, 9.472, 21.994], [2.358, 4.223, 24.007], [1.21, 5.973, 23.579], [7.609, 0.723, 24.003], [6.462, 9.472, 23.58], [3.98, 10.729, 14.793], [1.21, 2.471, 23.579], [-0.265, 4.027, 16.151], [-0.042, 5.974, 21.992], [9.514, 9.814, 18.036], [-0.025, 9.559, 19.829], [6.954, 9.004, 18.82], [2.681, 2.475, 22.19], [7.932, 9.473, 22.19], [7.93, 5.974, 22.189], [7.699, 10.961, 18.667], [3.007, 8.32, 14.066], [3.992, 7.97, 20.234], [9.577, 1.337, 15.339], [7.609, 4.225, 24.006], [5.208, 2.465, 21.997], [3.036, 7.513, 18.433], [-0.042, 2.464, 21.995], [-0.316, 2.507, 19.775], [3.954, 11.043, 20.366], [6.461, 2.472, 23.581], [5.287, 9.495, 19.939], [3.335, 6.486, 14.721], [-0.108, 5.818, 19.877], [2.613, 0.58, 18.694], [0.099, 0.918, 13.476], [3.795, 4.225, 22.483], [5.112, 2.327, 19.75], [2.358, 7.723, 24.004], [5.209, 9.471, 21.996], [9.1, 0.671, 20.272], [9.047, 0.724, 22.478], [6.461, 5.973, 23.581], [2.681, 9.473, 22.189], [-0.082, 4.225, 23.948], [3.796, 7.725, 22.48], [5.168, 0.724, 23.952], [-0.083, 0.724, 23.951], [9.239, 4.198, 20.402], [9.051, 9.745, 16.06], [2.504, 3.767, 11.248], [9.047, 7.724, 22.477], [9.496, 9.584, 14.067], [7.354, 10.586, 16.432], [9.942, 5.222, 12.246], [6.451, 7.106, 15.21], [4.884, 5.451, 15.562], [4.074, 3.686, 10.486], [1.521, 10.512, 14.53], [1.111, 4.132, 12.606], [7.32, 8.192, 13.759], [1.193, 4.974, 17.17], [5.777, 3.939, 16.527], [6.965, 5.887, 16.839], [5.287, 10.56, 16.424], [7.494, 3.249, 15.834], [9.081, 2.754, 16.32], [2.088, 5.372, 13.786], [8.993, 2.145, 18.038], [5.217, 6.502, 13.435], [5.36, 8.512, 15.927], [9.581, 6.093, 18.102], [6.686, 6.206, 19.586], [2.702, 2.068, 15.513], [2.539, 3.873, 16.35], [8.214, 7.998, 16.304]]}, "run_times": ["melt and quench of 2 cells with the learned potential PET-MAD, 64 runs (168 atoms): 2,061 to 4,903 s each on 4 vCPUs (AMD EPYC, Intel Xeon).", "r²SCAN relaxation, 128 runs (168 atoms): 101 to 600 s each on 16 vCPUs (AMD EPYC, Intel Xeon).", "HSE06 single point, 4 runs (168 atoms): 434 to 776 s each on 16 vCPUs (AMD EPYC, Intel Xeon)."]}